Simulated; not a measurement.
{"formula": "SbNS", "space_group": "P2_1/c", "property": "spin–orbit splittings at the band edges", "method": {"name": "r²SCAN with spin–orbit coupling", "program": "dft", "known_error": "In our tests on 11 semiconductors with no atom heavier than tellurium, r²SCAN's split-off energies were typically 5% under the measured ones (in Carrier and Wei, arXiv:cond-mat/0403409), while its gaps are usually too narrow, and its spin splittings have had only one test against measurement (Sakano et al., arXiv:1205.3005)."}, "notes": ["The bands, and so the gap, were made self-consistent with spin–orbit coupling, with no atom moved.", "The crystal has an inversion, which with time reversal keeps every level twofold, so no band's spins are split.", "Coordinates of k are in the reciprocal axes of the conventional cell.", "The remaining notes are on the crystal's structure and ground state.", "The gap in r²SCAN+rVV10 is typically 20 to 30% too narrow, by our tests."], "values": {"r²SCAN_gap_without_the_coupling_eV": 1.52, "r²SCAN_gap_with_the_coupling_eV": 1.42, "valence_top_at": "zone-boundary point k = (0, 0.5, 0.5)", "conduction_bottom_at": "Γ", "valence_spin_splitting_meV": 0, "valence_spin_splitting_coefficient_α_eV_Å": 0, "conduction_spin_splitting_meV": 0, "conduction_spin_splitting_coefficient_α_eV_Å": 0}, "structure": {"cell": {"a": 8.523, "b": 5.009, "c": 8.61, "beta": 97.03}, "sites": [["Sb", "4e", 0.0964, 0.1656, 0.4107], ["N", "4e", 0.4971, 0.1062, 0.0142], ["S", "4e", 0.1563, 0.6841, 0.7217]], "relaxed_in": "r²SCAN+rVV10", "starting_structure": "a calculated one from the Alexandria database"}, "ground_state": {"method": "r²SCAN+rVV10", "program": "dft", "energy_above_hull_meV_per_atom": 90, "magnetic_order": "none"}, "notes_on_the_results": {"notes": ["Without the coupling, neither edge is a threefold level that lies clear of the other bands, so no split-off energy is given."]}, "run_times": {"this_property": ["r²SCAN single point, 2 runs (12 atoms): 9 s (24 k-points) and 16 s (120 k-points) on 4 vCPUs (AMD EPYC).", "r²SCAN single point with band energies, 2 runs (12 atoms, 24 k-points): 9 s (bands at 84 k-points) and 10 s (bands at 49 k-points) on 16 vCPUs (AMD EPYC).", "r²SCAN single point with band energies, 4 runs (12 atoms, 24 k-points): from 9 s (bands at 12 k-points) to 14 s (bands at 27 k-points) on 4 vCPUs (AMD EPYC), summing to 42 s.", "r²SCAN+SOC single point with band energies (12 atoms, 24 k-points, with a search for the band edges over many further k-points): 13 s on 16 vCPUs (AMD EPYC).", "Together these used 13 vCPU-minutes."]}}